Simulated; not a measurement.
{"subject": "BP with Mg on 3.12% of the B sites (1.3×10²¹ cm⁻³)", "series": ["Dopants on 3.12% of the B sites of BP (1.3×10²¹ cm⁻³)", "Mg on B in BP"], "host": {"name": "BP", "space_group": "F-43m", "conventional_vectors_ang": {"a": [4.536, 0.0, 0.0], "b": [0.0, 4.536, 0.0], "c": [0.0, 0.0, 4.536]}, "about": "Its lattice was relaxed beforehand in our DFT code, with r²SCAN.", "conduction_edge_at": "0.82 of the way from Γ to X", "valence_edge_at": "Γ"}, "cell": {"about": "One neutral dopant in a periodic cell with the undoped lattice, so the dopants form an ordered array, all of them substitutional, with no pairs, clusters or compensating defects. It doesn't show whether so much can be dissolved, or how much of it would be active in a real sample. In particular, one neutral dopant can't form a negative DX centre by taking another's electron.", "formula": "B31P32Mg", "nearest_dopants_apart_ang": 9.1, "vectors_ang": [[9.072, 0.0, 0.0], [0.0, 9.072, 0.0], [0.0, 0.0, 9.072]]}, "structure": {"method": "r²SCAN in VASP 6.6.1 (our patched build), on a k-mesh of 3×3×3, through Γ, with our own optimiser. PBEsol first relaxed 6 starts with no symmetry in a cell of 64 atoms: the dopant on its site, with its neighbours moved out or in, with a bond broken in either of two ways, and shaken. r²SCAN then relaxed the lowest few there, each with the symmetry that it nearly had, and the best once more with no symmetry and a bond stretched. A form with less symmetry is taken only if it's lower by about 0.03 eV. In r²SCAN, a dopant whose valence differs from the replaced atom's began with a moment, and unless one is given lost it, or was lower without it. A hybrid's own relaxation, which wasn't run, might trap a carrier that this leaves free.", "site": "B site, beside 4 P", "point_group": "-43m", "keeps_the_site's_symmetry": true, "dopant's_move_ang": 0.0, "bonds_ang": ["P 2.268", "P 2.268", "P 2.268", "P 2.268"], "the_replaced_atom's_bonds_ang": ["P 1.964", "P 1.964", "P 1.964", "P 1.964"], "atoms_near_the_dopant_ang": ["Mg 0.000 0.000 0.000", "P -1.309 1.309 -1.309", "P -1.309 -1.309 1.309", "P 1.309 1.309 1.309", "P 1.309 -1.309 -1.309", "B 0.003 2.310 2.310", "B -0.003 2.310 -2.310", "B -0.003 -2.310 2.310", "B 0.003 -2.310 -2.310", "B 2.310 0.003 2.310", "B 2.310 -0.003 -2.310", "B 2.310 2.310 0.003", "B 2.310 -2.310 -0.003", "B -2.310 -0.003 2.310", "B -2.310 0.003 -2.310", "B -2.310 2.310 -0.003", "B -2.310 -2.310 0.003", "P -1.133 1.133 3.404", "P -1.133 3.404 1.133", "P -1.133 -3.404 -1.133", "P -1.133 -1.133 -3.404", "P 1.133 1.133 -3.404", "P 1.133 3.404 -1.133", "P 1.133 -3.404 1.133", "P 1.133 -1.133 3.404", "P 3.404 1.133 -1.133", "P 3.404 -1.133 1.133", "P -3.404 1.133 1.133", "P -3.404 -1.133 -1.133"]}, "lattice_strain": {"method": "r²SCAN in VASP 6.6.1 (our patched build): the doped cell's stress, less the undoped cell's and corrected for the plane waves' cutoff and the forces left on its atoms, over the host's stiffness. This is the strain that would free the cell, to first order, averaged over the dopant's orientations. It includes the free carriers' own effect. The bands below are at the undoped lattice, and the gap's further change is the undoped host's under this strain, in r²SCAN.", "known_error": "Against measured lattices, for 17 dopants in Si, Ge, diamond, GaAs, GaSb and two oxides, the median error in the strain over the dopants' density was 0.25 Å³, or 9%, with every sign right, which passed our check. In those oxides, Nb's in SrTiO₃ was 1% too large, and Sn's in In₂O₃ 37% too small. It has no layered host.", "mean_linear_strain_percent": 0.829, "linear_strain_over_the_dopants'_density_ang3": 6.19, "gap's_further_change_eV": 0.034}, "bands": {"method": "Each method is a self-consistent run in VASP 6.6.1 (our patched build) on the structure above, with a Gaussian smearing of 0.08 eV and no spin–orbit coupling. Our own script unfolds its orbitals by projecting them on the host's Bloch states. A doped cell's band edge is where most of the weight of the host's edge state has gone, so the dopant's own states may lie in the gap beyond it. Where the dopant splits degenerate states, an edge or valley is the mean of those that fold onto one k-point of the cell. Changes are from the same cell with no dopant, and an edge's own shift is against the mean potential at the cores of the host's atoms beyond the dopant's neighbours. A share on an atom is that of the weight within all the atoms' spheres. Carriers count as free where over half of their orbital (or 35%, if that gives a whole number of them) lies on the host's few states nearest the edge, or nearly all on its nearest dozen, and the edge itself holds some. Two filled orbitals that share one such state evenly count as one. The plane waves reach 330 eV, with the PAW files B_GW, Mg_GW and P_GW. The undoped host's Fermi surface for that many carriers comes from fine k-meshes of its primitive cell, in the same method, at 0 K, and gives the rigid bands' values. The unfolded band's shift and slope at 4 pairs of k-points then give the values with the dopant, and those with the same carriers in a uniform background in its place. Those points lie away from the array's Bragg planes, on HSE06's surface for the nearest of 0.5, 1, 2 or 3 carriers in the cell. An ordered array also slows an orbital just by mixing in the host's states that it folds nearby, as a random alloy wouldn't. So the slope is divided by that which the same mixture of up to 14 of the nearest would have in the rigid bands. The Fermi level and the edges keep the array's repulsion between those states, except among nearly level ones, whose mean is taken. The optical mass is ne²/ε₀ωp², with ωp unscreened, so a measured plasma edge lies lower by about √ε∞. It has no enhancement by phonons. None of these functionals has the carriers' dynamical screening, which narrows a real doped crystal's gap, and only the hybrid has part of their exchange. Levels are from the doped cell's valence edge, and their ranges are over the k-points that were run. The dopant's own are the states with over a quarter of their weight on it, within the energies that were looked at. For these levels, an edge that isn't well defined is taken as the undoped cell's, aligned by the potential at the cores, or, in a cell with no free carriers or partly filled band, as its lowest empty level, if that is higher.", "known_error": "The masses missed our check against measured plasma energies: for 10 pairs of host and dopant, HSE06's median error was 32%, and the meta-GGAs' 19 to 34%. In HSE06, Mo in In₂O₃ got no mass, and counts as a miss. P in Ge was within 1%, Sn in In₂O₃ about 10% too light, C in GaAs 45% too heavy, and Nb in SrTiO₃ 65% too light. Two labs' masses for Al in ZnO themselves differ by a factor of 1.8. The rise of the absorption edge, or of the Fermi level over the valence edge, missed our check: for 10 donors in oxides and GaN, HSE06's was always above the measured one, by a median of 0.24 eV, or 82%, and the meta-GGAs' by 0.23 to 0.29 eV. It had the right order in 39 of the 41 pairs of one lab's samples that differ by over 0.05 eV. The gap's narrowing by carriers missed our check: for Si in β-Ga₂O₃ and Zn in GaAs, HSE06 gave only about 12% of that inferred from measurements, and the meta-GGAs about 5%. Which of a dopant's carriers are bound, and its own levels, weren't checked against measurements, and one dopant in a cell can't be a mixture of charge states. Mo on 6.25% of In₂O₃'s In sites has no free electrons here in HSE06, though measured Mo-doped films have 2 to 5×10²⁰ cm⁻³. In our tests on F in ZnO and Al in Si, a cutoff of 620 eV with finer grids moved the meta-GGAs' change of gap, Fermi level and mass by at most 1%. For Al in 54 atoms of Si, a finer k-mesh moved HSE06's by 3%, 1% and under 1%. The array's shape matters. For 147 dopants in two shapes of cell, scaled to one concentration, r²SCAN's change of gap differed by a median of 0.012 eV (28% of it), and for one in ten by over 0.04 eV, or more than its own size. Between two shapes of cell, for 120 donors and acceptors in r²SCAN, the dopant's effect on the Fermi level differed by a median of 0.006 eV (2% of its depth), and for one in ten by over 0.04 eV (9%). Its effect on the mass differed by under 4% of the mass for nine in ten.", "HSE06, a screened hybrid": {"k_mesh": "2×2×2, shifted off Γ", "spin": "It was run without spin.", "outcome": "The dopant mixes so strongly with the host's valence band that its holes are neither clearly free nor clearly bound, so they are given no number, Fermi level or mass.", "undoped_gap_eV": 1.961, "conduction_edge": {"shift_eV": 0.075, "weight_kept_percent": 94, "on_the_dopant_percent": 0.8}, "valence_edge": {"note": "It isn't well defined, since the dopant spreads its weight over levels that lie well apart.", "split_between": [{"shift_eV": -0.819, "weight_percent": 27}, {"shift_eV": 0.384, "weight_percent": 70}]}, "valence_band_at_the_level_that_one_hole_for_each_dopant_would_reach": {"slope_over_the_undoped_band's": 0.83, "at_each_pair_of_k_points": [0.85, 0.81, 0.84], "with_only_the_seven_nearest_put_down_to_the_array": 0.7, "with_the_array's_own_slowing": 0.66, "weight_kept_percent": 52, "on_the_dopant_percent": 3.4, "mostly_in_its_shell": "p", "on_the_replaced_atom_when_undoped_percent": 1.4}, "impurity_bands_in_the_gap": [{"range_at_its_few_k_points_eV": [-0.13, 0.38], "on_the_dopant_percent": 4, "on_its_neighbours_percent": 31, "can_hold_electrons": 4}], "energies_looked_at_eV": [-1.6, 4.8], "notes": ["Its k-mesh is too coarse to give a wide band's mean level or filling, and may part one such band into several entries."]}, "r²SCAN, a meta-GGA": {"k_mesh": "6×6×6, shifted off Γ", "spin": "It was started with a moment, and lost it.", "outcome": "The dopant mixes so strongly with the host's valence band that its holes are neither clearly free nor clearly bound, so they are given no number, Fermi level or mass.", "undoped_gap_eV": 1.411, "conduction_edge": {"shift_eV": 0.086, "weight_kept_percent": 93, "on_the_dopant_percent": 0.8}, "valence_edge": {"note": "It isn't well defined, since the dopant spreads its weight over levels that lie well apart.", "split_between": [{"shift_eV": -0.801, "weight_percent": 26}, {"shift_eV": 0.339, "weight_percent": 71}]}, "valence_band_at_the_level_that_one_hole_for_each_dopant_would_reach": {"slope_over_the_undoped_band's": 0.82, "at_each_pair_of_k_points": [0.84, 0.8, 0.83], "with_only_the_seven_nearest_put_down_to_the_array": 0.7, "with_the_array's_own_slowing": 0.66, "weight_kept_percent": 53, "on_the_dopant_percent": 3.3, "mostly_in_its_shell": "p", "on_the_replaced_atom_when_undoped_percent": 1.4}, "impurity_bands_in_the_gap": [{"mean_eV": 0.08, "range_eV": [-0.1, 0.34], "filled_percent": 60, "on_the_dopant_percent": 3, "on_its_neighbours_percent": 29, "can_hold_electrons": 2}], "energies_looked_at_eV": [-1.5, 4.1]}, "TASK, a meta-GGA made for band gaps": {"k_mesh": "6×6×6, shifted off Γ", "spin": "It was started with a moment, and lost it.", "outcome": "Each dopant gives 1 free hole to the host's valence band, or 1.3×10²¹ cm⁻³.", "undoped_gap_eV": 1.479, "gap_change_eV": -0.223, "conduction_edge": {"shift_eV": 0.108, "weight_kept_percent": 93, "on_the_dopant_percent": 0.7, "split_between": [{"shift_eV": 0.086, "weight_percent": 81}, {"shift_eV": 0.264, "weight_percent": 12}]}, "valence_edge": {"shift_eV": 0.332, "weight_kept_percent": 74, "on_the_dopant_percent": 1.9, "split_between": [{"shift_eV": -0.935, "weight_percent": 22}, {"shift_eV": 0.332, "weight_percent": 74}]}, "free_holes": {"with_the_dopant": {"fermi_level_below_the_valence_edge_eV": 0.299, "fermi_level_below_the_conduction_edge_eV": 1.555, "optical_mass_in_electron_masses": 0.444, "unscreened_plasma_energy_eV": 2.04}, "undoped_in_a_uniform_background": {"gap_change_eV": 0.02, "fermi_level_below_the_valence_edge_eV": 0.404, "optical_mass_in_electron_masses": 0.37, "unscreened_plasma_energy_eV": 2.23}, "undoped_with_rigid_bands": {"fermi_level_below_the_valence_edge_eV": 0.405, "optical_mass_in_electron_masses": 0.37, "unscreened_plasma_energy_eV": 2.24, "states_at_the_fermi_level_per_eV_cm3": 5.2e+21}}, "band_at_the_fermi_surface": {"slope_over_the_undoped_band's": 0.83, "at_each_pair_of_k_points": [0.83, 0.84, 0.82, 0.84], "with_only_the_seven_nearest_put_down_to_the_array": 0.73, "with_the_array's_own_slowing": 0.68, "weight_kept_percent": 56, "on_the_dopant_percent": 2.8, "mostly_in_its_shell": "p", "on_the_replaced_atom_when_undoped_percent": 1.3}, "notes": ["The mass with the dopant is rough, and may change much with the cell, since the band keeps only 56% of its weight at the sampled k-points."]}, "LAK, a meta-GGA made for gaps and bonding": {"k_mesh": "6×6×6, shifted off Γ", "spin": "It was started with a moment, and lost it.", "outcome": "The dopant mixes so strongly with the host's valence band that its holes are neither clearly free nor clearly bound, so they are given no number, Fermi level or mass.", "undoped_gap_eV": 1.767, "conduction_edge": {"shift_eV": 0.086, "weight_kept_percent": 93, "on_the_dopant_percent": 0.7, "split_between": [{"shift_eV": 0.072, "weight_percent": 84}, {"shift_eV": 0.216, "weight_percent": 9}]}, "valence_edge": {"note": "It isn't well defined, since the dopant spreads its weight over levels that lie well apart.", "split_between": [{"shift_eV": -0.794, "weight_percent": 27}, {"shift_eV": 0.366, "weight_percent": 70}]}, "valence_band_at_the_level_that_one_hole_for_each_dopant_would_reach": {"slope_over_the_undoped_band's": 0.81, "at_each_pair_of_k_points": [0.82, 0.79, 0.82], "with_only_the_seven_nearest_put_down_to_the_array": 0.68, "with_the_array's_own_slowing": 0.64, "weight_kept_percent": 51, "on_the_dopant_percent": 3.5, "mostly_in_its_shell": "p", "on_the_replaced_atom_when_undoped_percent": 1.4}, "impurity_bands_in_the_gap": [{"mean_eV": 0.11, "range_eV": [-0.06, 0.37], "filled_percent": 60, "on_the_dopant_percent": 4, "on_its_neighbours_percent": 30, "can_hold_electrons": 2}], "energies_looked_at_eV": [-1.5, 4.4]}}, "run_times": ["PBEsol relaxation of a doped cell in VASP, 6 runs (64 atoms): 99 to 314 s each on 8 vCPUs (AMD EPYC, Intel Xeon).", "r²SCAN relaxation of a doped cell in VASP, 2 runs (64 atoms): 147 to 246 s each on 16 vCPUs (AMD EPYC).", "r²SCAN relaxation of a doped cell in VASP (64 atoms): 622 s on 32 vCPUs (AMD EPYC).", "r²SCAN bands of the doped cell in VASP, 2 runs (64 atoms): 227 to 560 s each on 16 vCPUs (AMD EPYC, Intel Xeon).", "r²SCAN stress of the doped cell in VASP (64 atoms): 472 s on 16 vCPUs (Intel Xeon).", "r²SCAN stress of the undoped cell in VASP (64 atoms): 683 s on 8 vCPUs (AMD EPYC).", "r²SCAN bands of the undoped cell in VASP (64 atoms): 321 s on 16 vCPUs (AMD EPYC).", "r²SCAN bands of the undoped cell with carriers in a uniform background in VASP (64 atoms): 417 s on 16 vCPUs (Intel Xeon).", "TASK bands of the doped cell in VASP (64 atoms): 391 s on 16 vCPUs (AMD EPYC).", "TASK bands of the undoped cell in VASP (64 atoms): 522 s on 16 vCPUs (AMD EPYC).", "TASK bands of the undoped cell with carriers in a uniform background in VASP (64 atoms): 349 s on 16 vCPUs (AMD EPYC).", "LAK bands of the doped cell in VASP (64 atoms): 418 s on 16 vCPUs (AMD EPYC).", "LAK bands of the undoped cell in VASP (64 atoms): 390 s on 16 vCPUs (AMD EPYC).", "LAK bands of the undoped cell with carriers in a uniform background in VASP (64 atoms): 523 s on 16 vCPUs (AMD EPYC).", "HSE06 bands of the doped cell in VASP (64 atoms): 542 s on 32 vCPUs (Intel Xeon).", "HSE06 bands of the undoped cell in VASP (64 atoms): 664 s on 32 vCPUs (AMD EPYC).", "HSE06 bands of the undoped cell with carriers in a uniform background in VASP (64 atoms): 676 s on 32 vCPUs (AMD EPYC)."]}